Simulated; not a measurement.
{"formula": "Ti3Ga4", "space_group": "I4/mmm", "property": "optical response and colour of a metal", "method": {"name": "r²SCAN", "program": "dft", "known_error": "In our tests on 21 metals, its reflectance near 633 nm missed the measured one by 4 percentage points in the median, but by 19 to 28 in copper, TiN and AuAl₂, and in an earlier test by 38 in VN."}, "notes": ["The spectrum is that of independent particles, without local fields or spin–orbit coupling. The free electrons' damping isn't calculated, but taken as 0.1 eV. The transitions between bands are smeared by 0.1 eV, and their lifetimes, which would smooth peaks and dips, are left out.", "A reflectance is a flat surface's at normal incidence, and the colour is that of its mirror reflection in daylight. They and ε are means over polarisations. The film is free-standing and has that mean ε, and the sunlight is AM1.5G. The sphere is far smaller than the wavelength, and a value for a range is a mean over photon energy. The dip is the lowest clear local minimum from 390 to 750 nm, and its place is only rough.", "The lowest plasmon is taken as the first energy at which ε₁ rises through zero with an ε₂ under 2, or under 5 if that zero is sharp. The strongest peak of energy loss can lie far higher. Over 8 eV ε₁ often grazes zero, so the plasmon can be many eV wide, and another zero could have counted. Its energy hasn't been tested against measurement."], "values": {"unscreened_plasma_energy_of_free_electrons_eV": 3.58, "least_unscreened_plasma_energy_over_polarisations_eV": 3.01, "polarisation_of_plasmon_and_onset": "along c", "lowest_plasmon_eV": 16.28, "interband_onset_eV": null, "reflectance_percent": {"450 nm": 48, "550 nm": 51, "633 nm": 48, "650 nm": 49}, "permittivity_at_633_nm": {"ε1": 5.6, "ε2": 18}, "dip_in_reflectance": {"wavelength_nm": 740, "reflectance_percent": 46}, "interband_ε2": {"0.5 eV": 46, "0.75 eV": 25, "1 eV": 24, "1.25 eV": 23, "1.5 eV": 20, "2 eV": 17, "3 eV": 13, "5 eV": 14}, "colour_CIELAB": {"L*": 76, "a*": -4, "b*": 2, "C*": 4}, "sunlight_absorbed_by_an_opaque_piece_percent": 48, "daylight_through_a_10_nm_film_percent": 23, "width_of_hyperbolic_range_eV": 0.0, "absorption_of_a_small_sphere_in_water_um2_per_um3": {"400 to 700 nm": 13, "700 to 1350 nm": 5.9}, "mean_interband_ε2_from_800_to_2500_nm": 25}, "structure": {"cell": {"a": 6.416, "c": 5.433}, "sites": [["Ti", "2a", 0, 0, 0], ["Ti", "4d", 0, 0.5, 0.25], ["Ga", "8h", 0.3005, 0.3005, 0]], "relaxed_in": "r²SCAN", "starting_structure": "a calculated one from the Alexandria database"}, "ground_state": {"method": "r²SCAN", "program": "dft", "energy_above_hull_meV_per_atom": 51, "magnetic_order": "none"}, "notes_on_the_results": {"notes": ["The free electrons' plasma energy is 3.58 eV (3.0 across c and 4.5 along c). The plasmon is given for light polarised along c, where the crystal conducts best. That polarisation's ε₁ first rises through zero at 0.94 eV, but with an ε₂ of 22 that is too damped to count as a plasmon. The lowest zero that is sharp, or has little loss, is the plasmon at 16.28 eV.", "Up to 8 eV, the mean ε₂ of the transitions between bands has a local peak of 16 at 5.5 eV. For light polarised along c, the ε₂ of the transitions between bands is already over 1 at 0.3 eV, the lowest energy that is looked at, so no onset is given. A clear window, in which it stays under 1 just above the plasmon, is looked for only where the plasmon lies under 5 eV.", "At 633 nm, depending on the polarisation, it reflects 47% across c and 50% along c, a contrast of 3 points.", "The absorption of a small sphere of it in water has no strong, clear peak between 0.5 and 5 eV, but rises to 32 μm² per μm³ by 5 eV. The sphere's plasmon needs ε₁ near −3.5 and a small ε₂.", "From 3.56 eV to 4.04 eV, ε₁ is negative for one polarisation and positive for another, and that is the widest of several such stretches. But to count as hyperbolic it has to be larger in size than ε₂ in both, and no such range is 0.05 eV wide. Within that stretch it comes nearest at 3.72 eV, where ε is 3.3 + 12i across c and −2.1 + 15i along c."]}, "run_times": {"this_property": ["r²SCAN single point with independent-particle optics (7 atoms, 8×8×8 k-mesh, 95 bands, k·p interpolation between the k-points): 53 s on 4 vCPUs (AMD EPYC)."]}}